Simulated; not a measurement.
{"formula": "MgZr2Ga9", "space_group": "P4/mmm", "property": "optical response and colour of a metal", "method": {"name": "r²SCAN", "program": "dft", "known_error": "In our tests on 21 metals, its reflectance near 633 nm missed the measured one by 4 percentage points in the median, but by 19 to 28 in copper, TiN and AuAl₂, and in an earlier test by 38 in VN."}, "notes": ["The spectrum is that of independent particles, without local fields or spin–orbit coupling. The free electrons' damping isn't calculated, but taken as 0.1 eV. The transitions between bands are smeared by 0.1 eV, and their lifetimes, which would smooth peaks and dips, are left out.", "A reflectance is a flat surface's at normal incidence, and the colour is that of its mirror reflection in daylight. They and ε are means over polarisations. The film is free-standing and has that mean ε, and the sunlight is AM1.5G. The sphere is far smaller than the wavelength, and a value for a range is a mean over photon energy.", "The lowest plasmon is taken as the first energy at which ε₁ rises through zero with an ε₂ under 2, or under 5 if that zero is sharp. The strongest peak of energy loss can lie far higher. Over 8 eV ε₁ often grazes zero, so the plasmon can be many eV wide, and another zero could have counted. Its energy hasn't been tested against measurement."], "values": {"unscreened_plasma_energy_of_free_electrons_eV": 6.01, "least_unscreened_plasma_energy_over_polarisations_eV": 5.81, "polarisation_of_plasmon_and_onset": "none, as they are those of the mean ε", "lowest_plasmon_eV": 14.75, "interband_onset_eV": null, "reflectance_percent": {"450 nm": 69, "550 nm": 66, "633 nm": 69, "650 nm": 69}, "permittivity_at_633_nm": {"ε1": -13, "ε2": 31}, "interband_ε2": {"0.5 eV": 133, "0.75 eV": 57, "1 eV": 44, "1.25 eV": 39, "1.5 eV": 34, "2 eV": 30, "3 eV": 17, "5 eV": 8.0}, "plasmonic_quality_−ε1/ε2_at_633_nm": 0.43, "colour_CIELAB": {"L*": 86, "a*": 1, "b*": -1, "C*": 2}, "sunlight_absorbed_by_an_opaque_piece_percent": 27, "daylight_through_a_10_nm_film_percent": 13, "width_of_hyperbolic_range_eV": 0.0, "absorption_of_a_small_sphere_in_water_um2_per_um3": {"400 to 700 nm": 9.5, "700 to 1350 nm": 3.2}, "mean_interband_ε2_from_800_to_2500_nm": 54}, "structure": {"cell": {"a": 4.072, "c": 12.475}, "sites": [["Mg", "1a", 0, 0, 0], ["Zr", "2g", 0, 0, 0.3387], ["Ga", "1c", 0.5, 0.5, 0], ["Ga", "2e", 0, 0.5, 0.5], ["Ga", "2h", 0.5, 0.5, 0.333], ["Ga", "4i", 0, 0.5, 0.1649]], "relaxed_in": "r²SCAN", "starting_structure": "a calculated one from the Alexandria database"}, "ground_state": {"method": "r²SCAN", "program": "dft", "energy_above_hull_meV_per_atom": 71, "magnetic_order": "none"}, "notes_on_the_results": {"notes": ["The free electrons' plasma energy is 6.01 eV (6.1 across c and 5.8 along c). With the transitions between bands, the lowest plasmon lies at 14.75 eV, where the mean ε₁ rises through zero and ε₂, with the free electrons' part, is 0.14.", "The mean ε₂ of the transitions between bands is already over 1 at 0.3 eV, the lowest energy that is looked at, so no onset is given. A clear window, in which it stays under 1 just above the plasmon, is looked for only where the plasmon lies under 5 eV.", "At 633 nm, depending on the polarisation, it reflects 67% across c and 73% along c, a contrast of 5 points by the unrounded values.", "The absorption of a small sphere of it in water has no strong, clear peak between 0.5 and 5 eV, but rises to 50 μm² per μm³ by 5 eV. The sphere's plasmon needs ε₁ near −3.5 and a small ε₂."]}, "run_times": {"this_property": ["r²SCAN single point with independent-particle optics (12 atoms, 288 k-points, 150 bands, k·p interpolation between the k-points): 1.7 min on 4 vCPUs (AMD EPYC)."]}}